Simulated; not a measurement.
{"formula": "CsBa2CoO4", "space_group": "Cmcm", "property": "magnetic ground state among collinear orders", "method": {"name": "r²SCAN+U (U = 2.3 eV on Co)", "program": "dft", "known_error": "On oxides and halides with a U in our tests, it told rightly whether a magnet has a net moment or is an antiferromagnet in 158 of 184, missed measured ordered moments by 0.3 μB on average, and gave an order to 10 of 11 that really have none. Its competing phases and elements may have used any of our builds. Put on one zero, their energies agreed within 0.13 meV per atom in nine of ten, but about one magnetic run in fifty ended in another state."}, "notes": ["The moments are spins alone, and a site's is that within a sphere whose radius is about 0.4 of its atom's shortest bond.", "A label such as O3 counts that element's sites, in the structure's order.", "In our tests on oxides, the gap in r²SCAN with a U missed measured ones by 0.5 eV on average, and was about as often too wide as too narrow."], "caution": "Some of these results are doubtful; see the notes after them.", "structure": {"cell": {"a": 3.717, "b": 13.67, "c": 12.953}, "sites": [["Cs", "4c", 0, 0.0791, 0.25], ["Ba", "8f", 0, 0.3711, 0.0406], ["Co", "4c", 0, 0.8015, 0.25], ["O", "4a", 0, 0, 0], ["O", "4c", 0, 0.3692, 0.25], ["O", "8f", 0, 0.2553, 0.625]], "relaxed_in": "r²SCAN+U (U = 2.3 eV on Co)", "starting_structure": "a calculated one from the Alexandria database"}, "values": {"magnetic_order": "antiferromagnetic", "kind_of_order_is_decided_in_this_method": true, "net_moment_μB_per_formula_unit": 0.0, "site_moments_μB": {"Co": [2.71, -2.71], "O3": [0.27, -0.27]}, "list_of_orders": [{"order": "the ground state's order (spins opposed in all of the Co–Co pairs at 3.71 Å, half at 6.88 Å and half at 7.10 Å)", "energy_meV_per_magnetic_atom": -18.3}, {"order": "spins opposed in half of the Co–Co pairs at 3.71 Å, 1/4 at 6.88 Å and 1/4 at 7.10 Å", "energy_meV_per_magnetic_atom": -11.2}, {"order": "parallel spins", "energy_meV_per_magnetic_atom": 0}, {"order": "spins opposed in none of the Co–Co pairs at 3.71 Å, none at 6.88 Å and all at 7.10 Å", "energy_meV_per_magnetic_atom": 0.0}]}, "ground_state": {"method": "r²SCAN+U", "program": "dft", "energy_above_hull_meV_per_atom": 45}, "notes_on_the_results": {"notes": ["By their coarse meshes of k-points, the list's energies can be several meV off.", "Spins are opposed in all of the Co–Co pairs at 3.72 Å. The spins form (110) layers 1.4 to 2.2 Å apart, two up and two down.", "This is the lowest state found from nine collinear starts. The list's distances and energies, per Co, are from rougher runs with fewer k-points, on the structure relaxed from parallel spins. With the two compared states relaxed and with the full k-points, this state lies 22 meV per Co below parallel spins. The list leaves out further states, from 0.0 up.", "The electrons with a U may settle in several states, and this is the lowest that a search found in this cell."]}}